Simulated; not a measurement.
{"formula": "SrMnIrO6", "space_group": "P312", "property": "surface energy and band edges", "of": {"face": "(1 0 -1 0)", "terminations": ["SrO2, with Ir at 1.48 Å beneath it as cut", "Mn, with 2 O at 0.18 Å beneath it as cut"]}, "method": {"name": "r²SCAN+U (U = 1.7 eV on Mn) on a slab, with HSE06 for the band edges that are marked so", "program": "dft"}, "notes": ["The cut breaks 7.3 Mn–O (1.90 Å) and 7.3 Sr–O (2.51 Å) bonds per nm², for the two new faces together.", "The slab's two sides differ, so its energy and stress are their means, and any pair of numbers is in the order of the terminations.", "With a U, the d or f electrons at a face may have several states, and no other was sought.", "The slab is bare and stoichiometric. A learned potential (PET-OMat) chose its cut and starting positions, from which r²SCAN+U relaxed it, with its middle held.", "The values leave out spin–orbit coupling.", "The remaining notes are on the crystal's structure and ground state.", "The magnetic orders were compared without spin–orbit coupling, which is strong on Ir, and can change which is lowest.", "r²SCAN+U can choose the wrong magnetic order, or give one to a crystal that really has none."], "caution": "Some of these results are doubtful; see the notes after them.", "values": {"mean_surface_energy_J_per_m2": null, "ionisation_energy_eV": null, "electron_affinity_eV": null}, "structure": {"cell": {"a": 5.08, "c": 5.366}, "sites": [["Sr", "1a", 0, 0, 0], ["Mn", "1d", "1/3", "2/3", 0.5], ["Ir", "1f", "2/3", "1/3", 0.5], ["O", "6l", 0.0045, 0.379, 0.6961]], "relaxed_in": "r²SCAN+U (U = 1.7 eV on Mn)", "starting_structure": "a calculated one from the Alexandria database", "slab": {"atoms": 90, "thickness_A": 22.0, "surface_cell": {"a": 5.08, "b": 10.73, "gamma": 90.0}}}, "ground_state": {"method": "r²SCAN+U", "program": "dft", "energy_above_hull_meV_per_atom": 0, "magnetic_order": "antiferromagnetic"}, "notes_on_the_results": {"notes": ["The slab, or the cell that it's set against, may not have kept the crystal's state of spins and orbitals, since the slab has under a quarter of that cell's gap. So its figures are unreliable, and none is given as a value.", "The remaining notes are on the crystal's structure and ground state.", "The crystal has moments on Ir, which has no U, and in our tests on such compounds the gap in r²SCAN+U was typically a third of HSE06's."], "on_the_method": {"known_error": "None applies, since it gives no value."}}, "run_times": {"this_property": ["The learned potential PET-OMat, first guess at the structure, which DFT may not use (18 atoms): 11 s on 4 vCPUs (AMD EPYC).", "The learned potential PET-OMat, screening and relaxations of candidate slabs, 5 runs: from 75 s (at most 96 atoms, 1 face) to 9.3 min (at most 200 atoms, 5 faces) on 16 vCPUs, summing to 21 min.", "r²SCAN+U single point, 16 runs (spin-polarised): from 25 s (36 atoms, 8 k-points, cell with vacuum) to 13 min (90 atoms, 66 k-points, cell with vacuum) on 16 vCPUs, summing to 60 min.", "r²SCAN+U single point (18 atoms, 144 k-points, spin-polarised): 1.7 min on 4 vCPUs (Intel Xeon).", "r²SCAN+U relaxation in a fixed cell, 6 runs (spin-polarised, cell with vacuum): from 92 s (72 atoms, 15 k-points, 4 steps) to 14 min (90 atoms, 9 k-points, 11 steps) on 16 vCPUs, summing to 27 min.", "r²SCAN+U single point with band energies (72 atoms, 24 k-points, bands at 29 k-points, spin-polarised, cell with vacuum): 2.8 min on 16 vCPUs (AMD EPYC).", "r²SCAN+U single point with band energies, 2 runs (18 atoms, bands at 1 k-point, spin-polarised): 13 s (32 k-points) and 30 s (108 k-points) on 4 vCPUs (Intel Xeon).", "HSE06 single point with band energies (18 atoms, 32 k-points, bands at 1 k-point, spin-polarised): 53 s on 16 vCPUs (AMD EPYC).", "HSE06 single point, 2 runs (8 k-points, spin-polarised, cell with vacuum): 6.2 min (36 atoms) and 14 min (54 atoms) on 16 vCPUs (Intel Xeon).", "Together these used 35 vCPU-hours.", "These runs were for 4 cuts of its faces together."]}}